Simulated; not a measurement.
{"material": "amorphous SiO₂/largely crystalline HfO₂ with an oxide layer of 75% Mg and 25% W", "family": "dipole layers between amorphous silica and largely crystalline hafnia", "design": {"dopant": "Mg", "codopant": "W", "share": 25}, "added_cations_1e14_per_cm2": {"Mg": 5.44, "W": 1.81}, "method": "Learned potentials made this structure. NEP89 quenched the two films, and PET-MAD relaxed them, and then, with every mass set to 25 u, melted the middle of the stack at 5000 K, held it at 3200 K for 4.5 ps, cooled it to 1400 K in 9 ps and then to 100 K, and relaxed it. r²SCAN at 500 eV (PAW, Γ point, dipole correction) then relaxed it for up to 12 steps, towards 0.12 eV/Å. Atoms tagged 0 stayed where the potentials put them, and those tagged 2 moved as one body. The undoped stacks' and crystalline oxides' values were calculated beforehand in the DFT code, with the same PAW files. A threshold shift is the vacuum step of a blank, which is the same stack with a layer of HfO₂, less this stack's.", "check_against_measurements": "This method missed its check: for six elements, differences between mean shifts were 0.32 V off, where 0.25 was allowed and predicting no change gives 0.44. That supports a large change's direction, and not its size. The other quantities are unchecked. No measured shift was compared for W.", "limits": "There is no silicon channel, gate metal or fixed charge, and the layer was put at the interface by hand. The potentials have no explicit long-range electrostatics. PET-MAD's energies favour large dipoles more than r²SCAN's do, so it probably exaggerates differences between layers. The slab's free faces can set its gap. The melt's height is fixed by an assumed volume for each oxide, which the added thickness mostly repeats.", "note": "This is one small glass. Its step scatters from glass to glass by 0.6 to 1.2 V, depending on the layer, so only the mean of many is a prediction. A state's shares are as the DFT code divides it among the atoms, and another division would give other shares.", "zero_of_the_shifts": "The blank only adds HfO₂ to HfO₂, which should shift nothing, yet its vacuum step lies 0.26 ± 0.05 V from that of the stack with no layer, for an unknown cause. So the zero of these shifts is unsure by about that much, and those from the blank were mostly more negative than the measured ones. This layer's mean shift is negative from the blank and positive from the stack with no layer, so the calculation doesn't show which way it moves a threshold.", "threshold_shift_of_all_cells_V": {"mean": -0.252, "standard_error": 0.067, "cells": 127, "mean_from_the_stack_with_no_layer": 0.016}, "r2SCAN": {"vacuum_step_hafnia_less_silica_eV": -0.25, "slab_gap_eV": 2.81, "highest_filled_state_shares": {"O": 0.94, "Si": 0.0, "Hf": 0.06, "W": 0.0, "Mg": 0.0}, "lowest_empty_state_shares": {"O": 0.4, "Si": 0.0, "Hf": 0.07, "W": 0.52, "Mg": 0.01}, "threshold_shift_V": -0.7, "largest_force_left_eV_per_angstrom": 0.63, "dopants": {"Mg": {"effective_coordination_number": 4.16, "oxygen_bond_angstrom": 2.027, "share_of_its_oxygens_on_Si": 0.46, "share_of_its_oxygens_on_Hf": 0.62}, "W": {"effective_coordination_number": 4.86, "oxygen_bond_angstrom": 1.869, "share_of_its_oxygens_on_Si": 0.0, "share_of_its_oxygens_on_Hf": 0.82}}, "Si_O_Si_bridges": 42, "oxygens_on_one_Si": 12, "O_O_bonds": 0}, "structure_from_the_learned_potentials": {"cell_angstrom": [10.5, 10.5, 29.0], "elements": "O O O O Si O O Si O O O Si O O Si O O Si O O O O O O O O O O Si O Si O Si O O Si O Si O O O O Si O Si O O Si O O Si Si Si O O Si O O O O O Si Si O Si Si O Si Si Si O O O O O O O O O O Hf Hf Hf Hf Hf O Hf O O Hf Hf O O O O O O O O Hf O O O Hf Hf O Hf O O Hf Hf O Hf O O Hf O O O O O O Hf O O Hf Hf Hf O O Hf Hf Hf O Hf O O O O O O O O O O O O W Mg O W O Mg Mg O O O Mg O O O Mg Mg O", "tags": "01000010101100001000110010110110011101110110101010101000111111100011011021212121222121112212122222112212122111122221211112211211211122221111122111111111111111111111", "positions_angstrom": [[1.927, 1.31, 7.806], [8.301, 9.39, 12.551], [3.949, 4.829, 6.035], [0.362, 1.265, 5.685], [1.901, 1.433, 6.173], [4.692, 8.739, 5.55], [3.665, 6.712, 12.223], [2.369, 4.428, 6.165], [1.17, 1.721, 12.683], [0.579, 6.617, 7.608], [0.624, 9.375, 12.268], [2.308, 5.858, 12.861], [9.398, 4.539, 7.386], [5.057, 4.369, 8.235], [8.849, 8.543, 6.23], [2.846, 0.21, 5.658], [2.982, 0.05, 13.88], [0.757, 1.27, 8.922], [10.086, 7.746, 5.509], [2.122, 8.178, 6.03], [9.303, 1.257, 11.618], [0.998, 6.151, 11.9], [7.41, 8.107, 5.597], [7.438, 3.297, 8.611], [5.388, 2.664, 10.167], [5.612, 6.641, 6.844], [4.81, 8.027, 9.879], [2.416, 8.43, 10.627], [5.364, 5.053, 6.804], [10.131, 3.776, 12.076], [0.278, 1.767, 16.252], [6.166, 9.104, 7.669], [8.04, 3.655, 7.134], [2.666, 4.35, 12.705], [10.493, 5.066, 9.706], [8.852, 8.395, 9.396], [9.86, 1.13, 8.118], [4.379, 10.366, 13.091], [2.317, 8.521, 16.092], [0.662, 2.422, 10.074], [2.357, 2.89, 5.611], [8.366, 9.854, 9.936], [7.419, 6.254, 11.01], [6.804, 4.389, 6.323], [0.103, 2.217, 11.609], [1.598, 4.3, 7.62], [4.594, 8.966, 12.324], [5.981, 8.136, 6.361], [6.811, 0.793, 11.488], [1.528, 5.65, 5.41], [5.452, 1.173, 10.739], [9.491, 1.085, 6.53], [6.116, 3.854, 9.37], [8.904, 10.156, 6.079], [3.611, 9.394, 7.856], [0.962, 7.053, 6.091], [7.455, 3.457, 14.767], [10.308, 8.12, 10.058], [7.758, 7.28, 9.829], [1.001, 10.421, 9.788], [6.609, 4.999, 10.403], [8.246, 0.024, 11.428], [3.836, 8.008, 11.201], [8.875, 8.168, 7.804], [4.966, 9.235, 8.748], [0.256, 5.11, 8.124], [5.518, 3.466, 12.934], [10.335, 5.243, 11.288], [3.306, 9.262, 6.257], [0.931, 9.109, 10.753], [5.133, 0.111, 9.582], [8.444, 2.309, 6.31], [2.556, 6.623, 23.528], [7.459, 8.408, 17.636], [2.552, 1.374, 23.531], [0.23, 5.768, 17.215], [6.054, 9.063, 23.587], [9.546, 2.911, 19.682], [4.301, 1.413, 21.577], [8.091, 3.025, 17.648], [9.555, 5.252, 22.057], [4.304, 2.667, 23.161], [0.806, 7.915, 23.158], [9.229, 9.52, 18.097], [7.803, 7.916, 23.158], [9.521, 5.559, 19.881], [7.66, 6.855, 19.488], [2.562, 2.57, 19.484], [7.804, 1.416, 21.576], [0.805, 2.665, 23.159], [0.751, 1.805, 19.433], [2.555, 9.064, 23.59], [6.983, 7.653, 14.763], [0.806, 4.137, 21.77], [0.8, 1.415, 21.575], [2.555, 3.815, 23.588], [9.553, 6.62, 23.529], [7.802, 6.666, 21.574], [4.239, 8.208, 17.925], [0.563, 7.084, 15.674], [6.053, 6.622, 23.528], [9.555, 3.811, 23.582], [2.839, 5.296, 20.052], [2.557, 0.002, 22.062], [8.577, 7.721, 13.647], [6.054, 1.374, 23.531], [6.054, 5.252, 22.058], [7.334, 0.498, 17.709], [9.534, 6.038, 14.547], [9.528, 4.472, 18.199], [3.865, 0.955, 15.601], [7.804, 9.389, 21.771], [6.054, 0.002, 22.061], [9.555, 9.06, 23.582], [6.055, 3.814, 23.585], [5.837, 9.557, 18.356], [4.302, 6.664, 21.572], [6.761, 6.885, 12.304], [0.404, 8.547, 17.513], [9.511, 0.322, 19.638], [9.244, 8.124, 19.547], [4.304, 4.137, 21.771], [4.304, 7.914, 23.159], [5.328, 0.133, 14.356], [9.989, 8.565, 14.814], [7.805, 2.667, 23.159], [7.851, 1.882, 16.174], [4.191, 3.71, 19.511], [4.304, 9.387, 21.772], [0.5, 2.726, 17.553], [4.261, 6.657, 19.371], [7.613, 1.79, 19.462], [9.556, 0.002, 22.059], [0.808, 9.388, 21.772], [2.555, 5.252, 22.058], [7.804, 4.138, 21.77], [5.958, 7.989, 19.65], [1.945, 6.443, 14.327], [5.967, 5.493, 20.026], [1.68, 0.03, 18.653], [5.96, 2.777, 19.497], [9.555, 1.37, 23.531], [0.803, 6.663, 21.574], [5.756, 2.097, 15.987], [6.248, 0.139, 19.939], [9.791, 2.586, 15.221], [5.393, 5.37, 14.982], [2.44, 9.064, 17.795], [5.432, 6.934, 13.654], [8.909, 5.93, 11.693], [5.548, 3.611, 14.639], [4.013, 10.486, 17.368], [0.445, 7.054, 19.581], [7.122, 6.764, 16.425], [2.26, 7.817, 19.164], [4.364, 5.101, 18.098], [7.917, 5.712, 17.811], [2.959, 2.542, 12.903], [4.299, 1.081, 11.945], [3.771, 2.796, 14.766], [9.633, 0.626, 16.653], [1.021, 10.462, 13.769], [9.283, 4.136, 14.112], [1.614, 1.086, 15.667]]}, "structure_after_r2SCAN": {"cell_angstrom": [10.5, 10.5, 29.0], "elements": "O O O O Si O O Si O O O Si O O Si O O Si O O O O O O O O O O Si O Si O Si O O Si O Si O O O O Si O Si O O Si O O Si Si Si O O Si O O O O O Si Si O Si Si O Si Si Si O O O O O O O O O O Hf Hf Hf Hf Hf O Hf O O Hf Hf O O O O O O O O Hf O O O Hf Hf O Hf O O Hf Hf O Hf O O Hf O O O O O O Hf O O Hf Hf Hf O O Hf Hf Hf O Hf O O O O O O O O O O O O W Mg O W O Mg Mg O O O Mg O O O Mg Mg O", "tags": "01000010101100001000110010110110011101110110101010101000111111100011011021212121222121112212122222112212122111122221211112211211211122221111122111111111111111111111", "positions_angstrom": [[1.927, 1.31, 7.806], [8.201, 9.489, 12.655], [3.949, 4.829, 6.035], [0.362, 1.265, 5.685], [1.901, 1.433, 6.173], [4.692, 8.739, 5.55], [3.602, 6.767, 12.158], [2.369, 4.428, 6.165], [1.424, 1.727, 12.439], [0.579, 6.617, 7.608], [0.562, 9.396, 12.33], [2.204, 5.925, 12.752], [9.398, 4.539, 7.386], [5.057, 4.369, 8.235], [8.849, 8.543, 6.23], [2.846, 0.21, 5.658], [3.152, -0.075, 13.818], [0.757, 1.27, 8.922], [10.086, 7.746, 5.509], [2.122, 8.178, 6.03], [9.415, 1.251, 11.666], [0.9, 6.266, 11.81], [7.41, 8.107, 5.597], [7.438, 3.297, 8.611], [5.359, 2.653, 10.086], [5.612, 6.641, 6.844], [4.779, 8.015, 9.84], [2.423, 8.577, 10.671], [5.364, 5.053, 6.804], [10.246, 3.764, 12.041], [0.228, 1.9, 15.842], [6.166, 9.104, 7.669], [8.04, 3.655, 7.134], [2.553, 4.44, 12.469], [10.543, 5.046, 9.681], [8.868, 8.394, 9.41], [9.86, 1.13, 8.118], [4.538, 10.358, 13.012], [2.094, 8.738, 15.726], [0.661, 2.469, 9.996], [2.357, 2.89, 5.611], [8.412, 9.844, 10.004], [7.407, 6.223, 11.008], [6.804, 4.389, 6.323], [0.205, 2.237, 11.554], [1.598, 4.3, 7.62], [4.728, 8.932, 12.272], [5.981, 8.136, 6.361], [6.909, 0.923, 11.42], [1.528, 5.65, 5.41], [5.525, 1.186, 10.679], [9.491, 1.085, 6.53], [6.108, 3.866, 9.356], [8.904, 10.156, 6.079], [3.611, 9.394, 7.856], [0.962, 7.053, 6.091], [7.34, 3.432, 14.309], [10.332, 8.13, 10.054], [7.771, 7.297, 9.871], [0.96, 10.455, 9.835], [6.498, 5.046, 10.373], [8.299, 0.066, 11.47], [3.831, 8.062, 11.168], [8.875, 8.168, 7.804], [4.966, 9.235, 8.748], [0.256, 5.11, 8.124], [5.268, 3.487, 12.639], [10.331, 5.226, 11.24], [3.306, 9.262, 6.257], [0.894, 9.143, 10.804], [5.22, 0.095, 9.554], [8.444, 2.309, 6.31], [2.501, 6.7, 23.042], [7.382, 8.374, 17.334], [2.497, 1.45, 23.045], [0.163, 5.752, 16.854], [5.999, 9.14, 23.101], [9.481, 2.993, 19.27], [4.246, 1.49, 21.091], [8.069, 2.969, 17.162], [9.5, 5.328, 21.571], [4.25, 2.743, 22.675], [0.75, 7.992, 22.673], [9.176, 9.485, 17.55], [7.748, 7.993, 22.673], [9.441, 5.662, 19.416], [7.61, 6.939, 19.02], [2.551, 2.675, 18.94], [7.748, 1.492, 21.09], [0.75, 2.742, 22.674], [0.712, 1.905, 18.977], [2.5, 9.14, 23.105], [6.488, 7.655, 14.827], [0.751, 4.214, 21.285], [0.745, 1.491, 21.089], [2.5, 3.891, 23.103], [9.498, 6.697, 23.043], [7.747, 6.742, 21.088], [4.222, 8.186, 17.333], [0.39, 7.13, 15.516], [5.998, 6.699, 23.043], [9.5, 3.888, 23.096], [2.823, 5.361, 19.53], [2.502, 0.078, 21.576], [8.181, 7.851, 13.904], [5.999, 1.45, 23.045], [5.999, 5.329, 21.572], [7.294, 0.443, 17.151], [9.387, 6.187, 14.246], [9.381, 4.501, 17.797], [3.873, 1.071, 15.411], [7.749, 9.465, 21.285], [5.999, 0.079, 21.575], [9.5, 9.137, 23.096], [6.0, 3.89, 23.1], [5.81, 9.558, 17.915], [4.247, 6.74, 21.086], [6.782, 6.848, 12.335], [0.474, 8.399, 17.383], [9.454, 0.404, 19.063], [9.171, 8.231, 19.135], [4.249, 4.213, 21.286], [4.249, 7.991, 22.673], [5.504, 0.288, 14.211], [9.358, 8.571, 15.341], [7.75, 2.743, 22.674], [7.821, 1.827, 15.7], [4.211, 3.831, 18.984], [4.249, 9.463, 21.286], [0.416, 2.858, 17.133], [4.207, 6.778, 18.935], [7.581, 1.796, 18.978], [9.501, 0.078, 21.573], [0.753, 9.465, 21.286], [2.5, 5.328, 21.573], [7.749, 4.215, 21.284], [5.854, 8.06, 19.269], [1.855, 6.478, 14.214], [5.878, 5.538, 19.556], [1.622, 0.109, 18.21], [5.946, 2.842, 18.983], [9.5, 1.446, 23.046], [0.748, 6.739, 21.088], [5.664, 2.257, 15.759], [6.24, 0.203, 19.448], [9.737, 2.677, 14.791], [5.256, 5.366, 14.744], [2.42, 9.14, 17.438], [5.22, 6.955, 13.469], [8.82, 5.654, 11.565], [5.457, 3.618, 14.353], [3.968, 10.549, 17.105], [0.407, 7.203, 19.144], [6.135, 6.408, 16.33], [2.358, 7.993, 18.908], [4.47, 5.281, 17.55], [7.746, 5.686, 17.386], [3.152, 2.696, 12.548], [4.356, 1.02, 11.837], [3.684, 2.872, 14.497], [9.654, 0.697, 16.204], [1.25, 10.654, 13.611], [9.14, 4.271, 13.798], [1.613, 1.245, 15.326]]}, "run_times": ["melt and quench of 2 cells with the learned potential PET-MAD, 64 runs (164 atoms): 1,999 to 5,488 s each on 4 vCPUs (AMD EPYC, Intel Xeon).", "r²SCAN relaxation, 128 runs (164 atoms): 104 to 896 s each on 16 vCPUs (AMD EPYC, Intel Xeon).", "HSE06 single point, 4 runs (164 atoms): 408 to 715 s each on 16 vCPUs (AMD EPYC, Intel Xeon)."]}